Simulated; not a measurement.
{"formula": "TiFePd2", "space_group": "P4/mmm", "property": "orbital make-up of the electronic states", "method": {"name": "r²SCAN, with Löwdin's projections of the states", "program": "our DFT code", "known_error": "In our tests on 61 crystals, our DFT code and VASP agreed within 0.05 eV on a centre and 1 point on a share nine times in ten, but another choice of orbitals often changes a share by 10 to 60% of itself, and typically moves a centre by 0.1 eV, or by 0.3 for an early metal's d and 0.7 for a metal's p."}, "notes": ["Our DFT code projects the states on free atoms' orbitals, made orthogonal by Löwdin's method, and our own script averages over energy, so counts and shares are approximate.", "A shell's centre is the mean energy of the middle 80% of its filled states, over all its element's atoms, and its marks are the means around their 10% and 90% points. Its count includes its share of the bonds, so a formally empty shell has one too.", "Energies are from the Fermi level, and states are counted down to −12 eV, or −17 for Ti 3d. A shell may have gaps between its marks, so its centre is a mean and needn't be a level. Weight in a distant band can pull a mark far out, and the centre too.", "Densities of states are of both spins, and are converged to about 5%, except beside narrow peaks and in dips. Those at the Fermi level are averaged over about 0.1 eV, so beside a steep edge they take in its tail.", "The rest of the states lies in shells that aren't named, such as most elements' outer s, or in no orbital, as between the atoms. Most metals' empty p shells aren't projected on, so their neighbours' counts and shares take in part of that weight.", "The remaining notes are on the crystal's structure and ground state.", "r²SCAN puts the magnetic metals Cr, Fe and Co too low in energy beside many of their compounds, so one that has been made can seem unstable, most of all where that element is among its competing phases.", "r²SCAN can give a metal moments that are too large, or that the real one lacks, and can choose the wrong order."], "structure": {"cell": {"a": 3.858, "c": 3.832}, "sites": [["Ti", "1a", 0, 0, 0], ["Fe", "1c", 0.5, 0.5, 0], ["Pd", "2e", 0, 0.5, 0.5]], "relaxed_in": "r²SCAN", "starting_structure": "a calculated one from the Alexandria database"}, "values": {"filled_shells": {"Ti 3d": {"electrons_per_atom": 2.8, "centre_eV": -2.37, "lower_mark_eV": -5.2, "upper_mark_eV": -0.4}, "Fe 3d": {"electrons_per_atom": 6.6, "centre_eV": -2.95, "lower_mark_eV": -5.0, "upper_mark_eV": -0.8}, "Pd 4d": {"electrons_per_atom": 9.3, "centre_eV": -3.91, "lower_mark_eV": -5.5, "upper_mark_eV": -2.1}}, "states_at_the_fermi_level_per_eV_per_atom": 0.49, "mean_states_per_eV_per_atom_in_ranges_from_the_fermi_level": {"−1.5 to 0 eV": 0.69, "−0.3 to 0 eV": 0.47, "0 to 0.3 eV": 0.51, "0 to 1.5 eV": 1.14}, "shares_at_the_fermi_level_percent": {"Ti 3d": 38, "Fe 3d": 33, "Pd 4d": 19, "the rest": 10}, "states_at_the_fermi_level_per_eV_per_atom_of_its_element": {"Ti 3d": 0.74, "Fe 3d": 0.64, "Pd 4d": 0.19}}, "ground_state": {"method": "r²SCAN", "program": "our DFT code", "energy_above_hull_meV_per_atom": 61, "magnetic_order": "ferrimagnetic"}, "notes_on_the_results": {"notes": ["Within 1.5 eV of the Fermi level the density of states, per eV and atom and averaged over about 0.1 eV, is highest (2.23) at +1.45 eV. Within 1.5 eV of the Fermi level it is lowest (0.45) at +0.35 eV."]}, "run_times": {"this_property": ["Our DFT code, r²SCAN single point with density of states (4 atoms, 9×9×9 k-mesh, 17×17×17 k-mesh for the density of states, spin-polarised): 58 s on 4 vCPUs (Intel Xeon)."]}}